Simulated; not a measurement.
{"formula": "AuAsTe", "space_group": "Ima2", "property": "Mössbauer parameters", "of": {"nucleus": "197Au"}, "method": {"name": "r²SCAN+rVV10", "program": "dft", "known_error": "Those of linear gold(I) were 11 to 38% too small, and those of square-planar gold(III) up to 1.9 mm/s off, most of all where the measured one is near zero."}, "notes": ["Spin–orbit coupling is left out, which can move the gradients at and beside Au and Te. In our tests it moved some heavy elements' by next to nothing, and Bi's in Bi₂Se₃ by over half.", "The line was fitted to shifts from −1.47 to +2.45 mm/s, so one outside that range may be further off."], "structure": {"cell": {"a": 3.938, "b": 12.582, "c": 6.196}, "sites": [["Au", "4b", 0.25, 0.2296, 0], ["As", "4b", 0.25, 0.6011, 0.4528], ["Te", "4b", 0.25, 0.6223, 0.0325]], "relaxed_in": "r²SCAN+rVV10", "starting_structure": "a calculated one from the Alexandria database"}, "values": {"sites": {"Au": {"isomer_shift_mm_per_s": null, "quadrupole_splitting_mm_per_s": 3.19, "Vzz_1e21_V_per_m2": 29.8, "asymmetry": 0.25, "Vzz_axis": "at 88° to its shortest bond (to As)"}}}, "ground_state": {"method": "r²SCAN+rVV10", "program": "dft", "energy_above_hull_meV_per_atom": 74, "magnetic_order": "none"}, "notes_on_the_results": {"notes": ["The parameters are for atoms at rest. Velocities are for the γ ray of 77.3 keV. The splitting has the sign of eQVzz, for the ground level's tabulated quadrupole moment Q of +547 mb (Stone, IAEA, INDC(NDS)-0833, 2021).", "At Au the isomer shift comes out as +2.69 mm/s.", "By Löwdin's projections in the DFT code, Au's d orbitals hold 9.59 electrons, and dxy + dx²−y² − (dxz + dyz)/2 − dz² is −0.22, with z along the axis of Vzz. These counts move charge from anions to cations, so they compare only between sites with like neighbours, and to about 0.03 electron. A positive imbalance makes Vzz more positive, but uneven p orbitals, which aren't counted, often outweigh it.", "The isomer shift is against a source in Pt, from the density at the nucleus by a straight line that is fitted to the measured shifts of 12 sites. It misses those by nearly a fifth of their range, so the shift isn't given as a value.", "The remaining notes are on the crystal's structure and ground state.", "The crystal's relaxation began in space group C2 with 6 atoms in the primitive cell, and ended within 0.03 Å of the higher symmetry of space group Ima2."]}, "run_times": {"this_property": ["r²SCAN+rVV10 single point with electric field gradients (6 atoms, 3,087 k-points): 65 s on 16 vCPUs (Intel Xeon).", "r²SCAN+rVV10 single point with electric field gradients on a coarser k-mesh as a check (6 atoms, 1,296 k-points): 69 s on 4 vCPUs (Intel Xeon).", "r²SCAN+rVV10 single point (6 atoms, 648 k-points): 30 s on 16 vCPUs (Intel Xeon).", "Together these used 30 vCPU-minutes."]}}